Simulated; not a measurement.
{"formula": "Fr2AgNiF6", "space_group": "I4/mmm", "property": "refractive index and optical absorption", "method": {"name": "r²SCAN+U by independent particles, moved to HSE06's gap, without excitons, local fields, phonons or spin–orbit coupling", "program": "dft", "known_error": "We have no test on magnets, and in our tests on 54 other crystals with direct gaps over 1.2 eV, it missed the refractive index measured below the gap by 3% on average."}, "notes": ["The onsets share the error of HSE06's gap. In our tests on 44 magnetic insulators of 3d metals, HSE06 missed the measured gap, mostly an edge of absorption, by 0.7 eV on average, and was usually too wide.", "Coordinates of k are in the reciprocal axes of the conventional cell.", "The remaining notes are on the crystal's structure and ground state.", "Nearly all the compounds of Fr from which the hull is built are copies of like elements' compounds, so a missing competing phase is likelier than usual.", "r²SCAN+U can choose the wrong magnetic order, or give one to a crystal that really has none."], "caution": "Some of these results are doubtful; see the notes after them.", "values": {"refractive_index_at_long_wavelengths": 1.95, "electronic_permittivity": 3.82, "refractive_index_at_589_nm": 2.52, "refractive_index_at_589_nm_by_polarisation": {"across c": 2.91, "along c": 1.74}, "birefringence_at_long_wavelengths": 0.412, "birefringence_at_589_nm": 1.17, "abbe_number": null, "onset_of_direct_absorption_at_1_per_μm_eV": 1.89, "onset_above_band_gap_eV": 0.12, "onset_of_direct_absorption_at_10_per_μm_eV": 1.99, "direct_absorption_at_589_nm_per_μm": 18, "efficiency_of_an_ideal_solar_cell_0.5_μm_thick_by_direct_absorption_percent": 23.2}, "structure": {"cell": {"a": 5.956, "c": 9.771}, "sites": [["Fr", "4d", 0, 0.5, 0.25], ["Ag", "2a", 0, 0, 0], ["Ni", "2b", 0, 0, 0.5], ["F", "4e", 0, 0, 0.3029], ["F", "8h", 0.2538, 0.2538, 0]], "relaxed_in": "r²SCAN+U (U = 2.4 eV on Ni)", "starting_structure": "a guess, made by putting other elements into a known structure and scaling its cell"}, "ground_state": {"method": "r²SCAN+U", "program": "dft", "energy_above_hull_meV_per_atom": 30, "magnetic_order": "ferrimagnetic", "kind_of_order_is_decided_in_this_method": false}, "notes_on_the_results": {"notes": ["Every transition is moved up by 1.05 eV, which makes the least direct gap 1.89 eV, as in HSE06. The band gap in HSE06 is 1.77 eV, and without phonons nothing is absorbed between the two.", "The transition across r²SCAN+U's least direct gap, at a point near k = (0.44, 0, 0), is weak: its Kane energy 2|p|²/m is 0.59 eV, as a mean over polarisations (0.89 across c and 0.00 along c). No transition at that point up to 3.0 eV higher has a mean Kane energy of 1 eV.", "Some polarisation reaches 1 per μm at 1.89 eV, and at 2.31 eV all of them do, a spread of 0.42 eV. By axis, it is first reached at 1.89 eV across c and 2.31 eV along c.", "Up to 9 eV, the mean ε₂, smoothed by 0.1 eV, has peaks of 4.9 at 2.3 eV, 2.5 at 3.0 eV and 0.89 at 6.0 eV.", "Light of 589 nm lies above the direct gap, so the index there is the real part of a complex one, which we haven't tested and which can change fast with the wavelength. The mean index doesn't rise from 656 nm to 486, where it is 2.67 and 1.21, so it has no Abbe number.", "The mean indices, the absorption, its onsets and the efficiency are from n and k averaged over the three principal polarisations, whose permittivities are the eigenvalues of the complex tensor. The electronic permittivity is the mean of those eigenvalues in the static limit, and so needn't be the mean index squared. At 589 nm the three polarisations have indices of 1.74, 2.91 and 2.91, and coefficients 4πk/λ of 0.28, 26 and 26 per μm. Where the polarisations differ much, a real film or powder can be far from their mean, depending on its grains' size and orientation.", "Sunlight (AM1.5G) offers 20.6 mA/cm² above the band gap of 1.77 eV, of which a film 500 nm thick on a mirror, with no reflection at its front, absorbs 17.2 by direct transitions. With only the radiative loss of a perfect absorber with that gap, a film's efficiency would be 23.2%. That is as uncertain as the absorption near the edge.", "The shift exceeds the gap that it corrects, so the strength of the absorption near the edge is uncertain. Where that absorption is strong, the index is uncertain too, even at long wavelengths. In a magnet one shift for all transitions is crude, and those within an ion's own shell, which colour many such crystals, are missing.", "The remaining notes are on the crystal's structure and ground state.", "The crystal's relaxation began in space group Fm-3m with 10 atoms in the primitive cell, and didn't keep that symmetry.", "The magnetic order is undecided, since the lowest states are too close to rank with confidence.", "The gap depends on the order: in r²SCAN+U and on the same k-points, another state, with opposed spins and no net moment, has a gap that is 0.22 eV wider.", "The crystal has moments on Ag, which has no U, and in our tests on such compounds the gap in r²SCAN+U was typically a third of HSE06's."]}, "run_times": {"this_property": ["HSE06 single point with band energies (10 atoms, 75 k-points, bands at 6 k-points, spin-polarised): 66 s on 32 vCPUs (Intel Xeon).", "r²SCAN+U single point with independent-particle optics, 2 runs (10 atoms, 245 k-points, spin-polarised): 60 s (1 k-point for the optics, 20 empty bands) and 9.5 min (41 empty bands, k·p interpolation between the k-points) on 4 vCPUs (Intel Xeon).", "Together these used 77 vCPU-minutes."]}}